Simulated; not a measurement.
{"formula": "Ba2Ca8Mg", "space_group": "P4/mmm", "property": "magnetic ground state among collinear orders", "method": {"name": "r²SCAN", "program": "dft", "known_error": "On metals with no moment on V to Ni or in an f shell in our tests, it told rightly whether a magnet has a net moment or is an antiferromagnet in 4 of 7, gave moments to 7 of 18 that have no magnetic order, and made weak magnets' moments several times too large. Its competing phases and elements may have used any of our builds. Put on one zero, their energies agreed within 0.13 meV per atom in nine of ten, but about one magnetic run in fifty ended in another state."}, "notes": ["The moments are spins alone, and a site's is that within a sphere whose radius is about 0.4 of its atom's shortest bond."], "caution": "Some of these results are doubtful; see the notes after them.", "values": {"magnetic_order": "antiferromagnetic", "kind_of_order_is_decided_in_this_method": true, "net_moment_μB_per_formula_unit": 0.0}, "structure": {"cell": {"a": 5.88, "c": 14.858}, "sites": [["Ba", "2g", 0, 0, 0.3048], ["Ca", "2e", 0, 0.5, 0.5], ["Ca", "2h", 0.5, 0.5, 0.3143], ["Ca", "4i", 0, 0.5, 0.1267], ["Mg", "1a", 0, 0, 0]], "relaxed_in": "r²SCAN", "starting_structure": "a calculated one from the Alexandria database"}, "ground_state": {"method": "r²SCAN", "program": "dft", "energy_above_hull_meV_per_atom": 83}, "notes_on_the_results": {"notes": ["By their coarse meshes of k-points, the list's energies can be several meV off.", "Spins are opposed in all of the Ba–Mg pairs at 4.53 Å and in none of the Ba–Ba pairs at 5.80 Å. DFT often gives a metal weak moments that the real one lacks, so this one's may not be real.", "This is the lowest state found from 14 collinear starts. The list's distances and energies, per Ba or Mg atom, are from rougher runs with fewer k-points, on one structure close to the final one. With the two compared states relaxed and with the full k-points, this state lies 38 meV per Ba or Mg atom below parallel spins."]}}